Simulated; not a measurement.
{"property": "adsorption energy", "adsorbate": "N2H4", "adsorbate_name": "hydrazine", "adsorbate_formula": "H4N2", "surface": "bare α-Al₂O₃(0001)", "series": ["Adsorption of N2H4 on bare oxides, changing the oxide", "Adsorption of N2H4 on α-Al₂O₃(0001), changing how the surface is ended"], "definition": "The energy of the slab with one adsorbate, less those of the relaxed clean slab and the free adsorbate, so that a negative one means binding. It has no zero-point, thermal or spin–orbit term.", "method": "Plane-wave PAW DFT, with a dipole correction and Gaussian smearing of 0.01 eV, extrapolated to none. r²SCAN+rVV10 relaxed the slabs at a cutoff of 570 eV with the Γ point. rev-vdW-DF2, RPBE-D3, HSE06-D3 and ωB97M-V are self-consistent single points on those structures, at 510 eV (570 for ωB97M-V). D3 is the dftd3 library's, with zero damping for RPBE and Becke–Johnson damping for HSE06. The free adsorbate is in a box, at Γ. The DFT code's cutoffs are the middle of a smooth edge, and its single points have its search for lower electronic states. The slab's runs have no spin, and that with the adsorbate was tested for a magnetic state.", "slab": "The slab was cut from the bulk crystal, with 4 Al–O₃–Al layers, of which the lowest is held. Its back is bare and relaxed. Its cell has 56 Al and 84 O, and one adsorbate on one side, which is 0.73 per nm².", "search": "The learned potential PET-MAD with D3 proposed poses from 80 starts and 48 further moves. DFT took a few steps in 9 trials, and went on to relax 4. The search was for the whole molecule, and didn't look for its reactions, whose products may lie much lower. Starts were put in contact, so a barrier may lie between the gas and a structure here.", "known_errors": "Against 25 measured energies of small molecules on bare MgO, TiO₂ and ZnO, r²SCAN+rVV10 passed our check. It missed them by 0.12 eV on average (20% of their mean), always binding too strongly, and changes between like cases by 0.08 eV (23%). The other methods' errors in the energies were 9% in rev-vdW-DF2, 17% in RPBE-D3, 24% in HSE06-D3 and 19% in ωB97M-V. In 76 adsorptions of molecules on silicon and, less often, its oxide and nitride, mostly weak ones, the mean differences from our values corrected to CCSD(T) were 8% (0.05 eV) for r²SCAN+rVV10, 10% for rev-vdW-DF2, 12% for ωB97M-V, 15% for RPBE-D3 and 17% for HSE06-D3. In 70 random cases, two searches that were at least as thorough as this one differed by over 0.05 eV in five (by up to 1.2 eV, or about 50%), and in a sixth only one of them found a minimum with the molecule whole. So a lower structure is missed in a few per cent or more. In 25 cases, 1.3 to 2 times the area moved the energy by 0.02 eV on average (1%), and 0.19 at most. In 27 cases on nine crystalline faces, a slab half as thick again moved it by 0.01 eV on average (1%) and 0.08 at most, but on rutile TiO₂(110) the thickness moved it by up to 0.3 eV (12%).", "adsorption_energy_eV": {"r²SCAN+rVV10": -2.04, "rev-vdW-DF2": -1.86, "RPBE-D3": -1.82, "HSE06-D3": -2.02, "ωB97M-V": -1.97}, "agreement": "The 5 functionals agree on the sign. They span 0.22 eV, or 11% of r²SCAN+rVV10's value.", "log10_of_the_desorption_rate_per_s": {"about": "Only an estimate, which takes the binding energy for the barrier. Its prefactor of 1e15 per second is assumed, and could be off by two or three powers of ten. Each 0.1 eV of error in the energy is about another, and r²SCAN+rVV10 mostly binds too strongly, so the true rate is probably higher, and may lie outside the range. A reaction may come first.", "150 °C": {"r²SCAN+rVV10": -9, "range_over_the_functionals": [-9, -7]}, "300 °C": {"r²SCAN+rVV10": -3, "range_over_the_functionals": [-3, -1]}}, "in_r²SCAN+rVV10": {"geometry": {"about": "A bond here is a distance within 0.4 Å of the sum of two covalent radii, or 0.3 Å with H.", "binding": "1 of its N is bonded to 1 Al of the surface.", "bonds_to_the_surface": {"adsorbate N (which had bonds to 2 H and 1 N) to surface Al (which had bonds to 3 O)": {"ang": [1.96], "bond_index_ICOBI": [0.43]}}, "height_of_its_lowest_N_over_the_outermost_Al_and_O_ang": 2.35, "its_most_changed_bonds_free_and_adsorbed_ang": {"N–N": [[1.434, 1.475]], "N–H": [[1.011, 1.023], [1.011, 1.017], [1.015, 1.02], [1.015, 1.017]]}, "angles_free_and_adsorbed_deg": {"at its bonded N": [[107.2, 107.5, 111.8], [105.6, 106.2, 106.6]]}, "largest_move_in_the_slab_but_for_H_ang": {"Al": 0.3}, "shortest_distance_to_its_periodic_images_ang": 9.84}, "parts_of_the_energy_eV": {"straining_the_slab": 0.28, "straining_the_adsorbate": 0.13, "joining_the_two_in_those_shapes": -2.45}, "rVV10's_term_within_the_whole_eV": -0.18, "bader_charges_e": {"net_on_the_adsorbate's_atoms": 0.03, "at_its_closest_bonds_before_and_after": {"adsorbate N (which had bonds to 2 H and 1 N)": [-0.69, -0.91], "surface Al (which had bonds to 3 O)": [2.55, 2.57]}}, "dipole_of_the_free_adsorbate_debye": 1.91, "shift_of_the_vacuum_level_on_adsorption_eV": -0.37, "vibrations": {"about": "Harmonic and unscaled. The slab is fixed but for atoms bonded to the adsorbate (unless 6.5 or more times as heavy as their partner), so some modes are partly the slab's. The zero-point change is with all of it fixed. The adsorbed list has only modes with over 12% of their kinetic energy on the adsorbate. Modes against the surface are rough, and those under 100 cm⁻¹ aren't listed.", "free_per_cm": [3555, 3549, 3451, 3439, 1686, 1671, 1332, 1302, 1119, 990, 799, 427], "adsorbed_per_cm": [3525, 3462, 3454, 3391, 1679, 1620, 1501, 1302, 1168, 1142, 946, 670, 568, 521, 309, 253, 197, 100], "change_of_zero_point_energy_on_adsorption_eV": 0.1}, "other_relaxed_structures": [{"binding": "1 of its N is bonded to 1 Al of the surface. It donates 1 hydrogen bond.", "closest_bonds": ["adsorbate N (which had bonds to 2 H and 1 N) to surface Al (which had bonds to 3 O), 1.98 Å"], "energy_from_the_same_zero_eV": -1.99}], "structure": {"about": "In Å, from the slab's nearest atom, with z along the outward normal.", "cell_ang": [[12.576, 0.0, 0.0], [-6.288, 10.891, 0.0], [0.0, 0.0, 24.0]], "adsorbate": ["N -1.58 0.41 2.29", "N -0.21 0.00 1.95", "H -1.65 1.35 1.90", "H -2.15 -0.13 1.63", "H -0.07 -0.92 2.37", "H 0.42 0.62 2.45"], "nearest_atoms_of_the_slab": ["Al 0.00 0.00 0.00", "O -1.30 -1.04 -0.46", "O -2.93 0.97 -0.42", "O -0.29 1.63 -0.45", "O -3.88 -1.44 -0.43", "O 1.54 -0.58 -0.46", "O -2.21 3.59 -0.43", "Al -1.79 2.06 -1.30", "Al -2.69 -0.51 -1.59", "Al -4.52 1.56 -0.39", "O 0.60 -3.00 -0.42", "O 2.27 2.04 -0.42", "Al -3.61 -3.11 -0.35"]}}, "orbital_levels_from_the_vacuum_eV": {"about": "A thin slab's edges differ from a thick crystal's, and may be those of either face. An empty level within 1.2 eV of the vacuum is left out.", "r²SCAN+rVV10": {"clean_slab_over_the_whole_zone": {"highest_filled": -6.63, "lowest_empty": -1.29}, "free_adsorbate": {"highest_filled": -6.03}, "with_the_adsorbate_on_the_mesh": {"highest_filled": -6.23, "shares_of_those_on_the_adsorbate": [0.03]}}, "HSE06": {"clean_slab_over_the_whole_zone": {"highest_filled": -7.37}, "free_adsorbate": {"highest_filled": -6.9}, "with_the_adsorbate_on_the_mesh": {"highest_filled": -6.98, "shares_of_those_on_the_adsorbate": [0.01]}}}, "runs_below": "They are those on the slab with its adsorbate, and any that ran out of memory. The references' had like inputs, and are left out with their warnings. The first steps were stopped after six on purpose, which the DFT code can call a failure.", "run_times": ["search for poses with the learned potential PET-MAD-S 1.6.0 and D3 (146 atoms): 1,290 s on 16 vCPUs (Intel Xeon).", "r²SCAN+rVV10 first steps from several poses in the DFT code, 3 runs (146 atoms): 59 to 482 s each on 8 vCPUs (AMD EPYC, Intel Xeon).", "r²SCAN+rVV10 relaxation, 4 runs (146 atoms): 27 to 161 s each on 8 vCPUs (AMD EPYC).", "r²SCAN+rVV10 forces at displaced structures, for vibrations, in the DFT code (146 atoms): 1,392 s on 8 vCPUs (Intel Xeon).", "r²SCAN+rVV10 single point, 2 runs (146 atoms): 121 to 180 s each on 8 vCPUs (AMD EPYC).", "rev-vdW-DF2 and RPBE single points (146 atoms): 35 s on 8 vCPUs (Intel Xeon).", "HSE06 single point (146 atoms): 13 s on one H200.", "ωB97M-V single point (146 atoms): 17 s on one H200."]}